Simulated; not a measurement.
{"formula": "BiCo2BP2O10", "space_group": "P2_1/m", "property": "a calculation that gave no result", "of": {"calculation": "the dielectric response"}, "method": {"name": "the dielectric response, for the crystal as relaxed in r²SCAN+U (U = 2.3 eV on Co)", "program": "dft"}, "notes": ["Perturbation theory here doesn't take r²SCAN+U with spin. So this calculation moves atoms for the vibrations and the Born charges, and takes the electronic permittivity from HSE06, or failing that from PBEsol. It also repeats the whole in PBEsol, for comparison.", "The remaining notes are on the crystal's structure and ground state.", "In our tests on oxides, the gap in r²SCAN with a U missed measured ones by 0.5 eV on average, and was about as often too wide as too narrow.", "With spin–orbit coupling a gap in r²SCAN+U is usually too narrow, so it needn't be nearer the real one than the gap without.", "r²SCAN+U can choose the wrong magnetic order, or give one to a crystal that really has none."], "caution": "The crystal's structure or ground state is in some doubt; see the notes after the results.", "structure": {"cell": {"a": 5.064, "b": 11.292, "c": 6.441, "beta": 108.2}, "sites": [["Bi", "2e", 0.2478, 0.25, 0.0612], ["Co", "4f", 0.1453, 0.605, 0.6603], ["B", "2e", 0.4327, 0.25, 0.5145], ["P", "4f", 0.299, 0.5638, 0.214], ["O", "2e", 0.1438, 0.25, 0.3596], ["O", "2e", 0.6216, 0.25, 0.3859], ["O", "4f", 0.0959, 0.5465, 0.346], ["O", "4f", 0.145, 0.6245, 0.9954], ["O", "4f", 0.4323, 0.0524, 0.1788], ["O", "4f", 0.4569, 0.1441, 0.6554]], "relaxed_in": "r²SCAN+U (U = 2.3 eV on Co)", "starting_structure": "a measured one from the Crystallography Open Database"}, "ground_state": {"method": "r²SCAN+U", "program": "dft", "energy_above_hull_meV_per_atom": 0, "magnetic_order": "antiferromagnetic"}, "notes_on_the_results": {"notes": ["It was stopped before it finished.", "The remaining notes are on the crystal's structure and ground state.", "The ground state's band edges weren't searched for again with spin–orbit coupling, so its gap with that may be too wide."]}, "run_times": {"this_calculation": ["r²SCAN+U finite-difference Γ-point phonons with their ground state, unfinished (64 atoms, 20 k-points, spin-polarised): 5.0 h on 16 vCPUs (AMD EPYC)."]}}